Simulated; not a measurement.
{"formula": "PtAu2Zn3", "space_group": "P4/mmm", "property": "optical response and colour of a metal", "method": {"name": "r²SCAN", "program": "dft", "known_error": "In our tests on 21 metals, its reflectance near 633 nm missed the measured one by 4 percentage points in the median, but by 19 to 28 in copper, TiN and AuAl₂, and in an earlier test by 38 in VN."}, "notes": ["The spectrum is that of independent particles, without local fields or spin–orbit coupling. The free electrons' damping isn't calculated, but taken as 0.1 eV. The transitions between bands are smeared by 0.1 eV, and their lifetimes, which would smooth peaks and dips, are left out.", "A reflectance is a flat surface's at normal incidence, and the colour is that of its mirror reflection in daylight. They and ε are means over polarisations. The film is free-standing and has that mean ε, and the sunlight is AM1.5G. The sphere is far smaller than the wavelength, and a value for a range is a mean over photon energy.", "r²SCAN puts the filled d bands of Au too high, so any transitions from them begin too low, in a true metal by some tenths of an eV.", "The lowest plasmon is taken as the first energy at which ε₁ rises through zero with an ε₂ under 2, or under 5 if that zero is sharp."], "structure": {"cell": {"a": 2.925, "c": 10.627}, "sites": [["Pt", "1a", 0, 0, 0], ["Au", "2g", 0, 0, 0.3299], ["Zn", "1d", 0.5, 0.5, 0.5], ["Zn", "2h", 0.5, 0.5, 0.1562]], "relaxed_in": "r²SCAN", "starting_structure": "a calculated one from the Alexandria database"}, "values": {"unscreened_plasma_energy_of_free_electrons_eV": 7.72, "least_unscreened_plasma_energy_over_polarisations_eV": 7.32, "polarisation_of_plasmon_and_onset": "along c", "lowest_plasmon_eV": null, "interband_onset_eV": null, "reflectance_percent": {"450 nm": 54, "550 nm": 62, "633 nm": 79, "650 nm": 81}, "permittivity_at_633_nm": {"ε1": -14, "ε2": 6.4}, "interband_ε2": {"0.5 eV": 105, "0.75 eV": 46, "1 eV": 22, "1.25 eV": 16, "1.5 eV": 8.3, "2 eV": 5.7, "3 eV": 8.9, "5 eV": 5.5}, "plasmonic_quality_−ε1/ε2_at_633_nm": 2.1, "colour_CIELAB": {"L*": 84, "a*": 6, "b*": 10, "C*": 11}, "sunlight_absorbed_by_an_opaque_piece_percent": 22, "daylight_through_a_10_nm_film_percent": 40, "width_of_hyperbolic_range_eV": 0.0, "absorption_of_a_small_sphere_in_water_um2_per_um3": {"400 to 700 nm": 24, "700 to 1350 nm": 1.7}, "mean_interband_ε2_from_800_to_2500_nm": 32}, "ground_state": {"method": "r²SCAN", "program": "dft", "energy_above_hull_meV_per_atom": 22, "magnetic_order": "none"}, "notes_on_the_results": {"notes": ["The free electrons' plasma energy is 7.72 eV (7.3 across c and 8.5 along c). The plasmon is given for light polarised along c, where the crystal conducts best. That polarisation's ε₁ first rises through zero at 6.83 eV, but with an ε₂ of 3.9 that is too damped to count as a plasmon. With such a loss a zero counts only if its width is under a fifth of its energy, and this one's width is more than that energy. That polarisation has no plasmon up to 24 eV.", "Up to 8 eV, the mean ε₂ of the transitions between bands has a local peak of 9.1 at 2.8 eV. For light polarised along c, the ε₂ of the transitions between bands is already over 1 at 0.3 eV, the lowest energy that is looked at, so no onset is given.", "At 633 nm, by axis, ε is −11 + 7.0i across c and −19 + 5.4i along c. Depending on the polarisation, it reflects 75% across c and 89% along c, a contrast of 14 points.", "The absorption of a small sphere of it in water has no strong, clear peak between 0.5 and 5 eV, but rises to 84 μm² per μm³ by 5 eV. The sphere's plasmon needs ε₁ near −3.5 and a small ε₂.", "From 6.83 eV to 7.33 eV, ε₁ is negative for one polarisation and positive for another. But to count as hyperbolic it has to be larger in size than ε₂ in both, and no such range is 0.05 eV wide. Within that stretch it comes nearest at 7.04 eV, where ε is −0.26 + 3.8i across c and 0.13 + 3.9i along c."]}, "run_times": {"this_property": ["r²SCAN single point with independent-particle optics (6 atoms, 676 k-points, 338-point k-mesh for the optics, 82 bands, k·p interpolation between the k-points): 76 s on 4 vCPUs (AMD EPYC)."]}}